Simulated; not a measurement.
{"formula": "K2PdAs2Se6", "space_group": "P-3", "property": "relaxed structure and formation energy", "method": {"name": "r²SCAN+rVV10", "program": "dft"}, "notes": ["A learned potential took the relaxation's first steps, and DFT finished it. No distortion of lower symmetry was looked for, except any that an order of spins or orbitals brings, so the crystal may be unstable against one.", "The hull is built from a list of measured and predicted phases of these elements, in the same method. Most of those were relaxed by a learned potential and then loosely by DFT, which in a few left the potential's cell as it was.", "In our tests the cohesive energies of 22 transition metals missed by 0.4 eV per atom on average, and a compound carries its elements' errors in proportion.", "Our list of phases has no other structure of this formula, so none was compared."], "caution": "Some of these results are doubtful; see the notes after them.", "values": {"formation_energy_eV_per_atom": -0.583, "energy_above_hull_meV_per_atom": 23, "cohesive_energy_eV_per_atom": 3.19, "band_gap_eV": 0.4, "gap_is_direct": false, "least_direct_gap_eV": 0.77, "density_g_per_cm3": 4.57, "volume_Å3_per_atom": 26.72, "magnetic_order": "none", "dimensions_of_bonding": 3, "is_polar": false, "nearest_neighbours_Å": {"As–Se": 2.41, "Pd–Se": 2.52, "K–Se": 3.3}, "neighbours": {"K": "9 Se (3 at 3.30, 3 at 3.42 and 3 at 4.11 Å) and 1 As at 3.30 Å [1 more As at 3.98 Å]", "Pd": "6 Se at 2.52 Å [PdSe₆ octahedron, angles 86 to 94°]", "As": "3 Se at 2.41 Å and 1 K at 3.30 Å", "Se": "1 As at 2.41 Å, 1 Pd at 2.52 Å (As–Se–Pd 107°) and 3 K (1 at 3.30, 1 at 3.42 and 1 at 4.11 Å)"}, "lowest_mixture_of_other_formulas": [{"formula": "KAsSe2", "space_group": "Cc", "share_of_atoms": 0.727, "formation_energy_eV_per_atom": -0.713, "structure_is_from": "the Materials Project"}, {"formula": "PdSe2", "space_group": "P-3m1", "share_of_atoms": 0.273, "formation_energy_eV_per_atom": -0.323, "structure_is_by_analogy": true}], "energy_above_that_mixture_meV_per_atom": 23}, "structure": {"cell": {"a": 6.824, "c": 7.288}, "sites": [["K", "2d", "1/3", "2/3", 0.4109], ["Pd", "1a", 0, 0, 0], ["As", "2d", "1/3", "2/3", 0.9574], ["Se", "6g", 0.0988, 0.3269, 0.7857]], "relaxed_in": "r²SCAN+rVV10", "before_relaxation": {"source": "a calculated one, made by putting other elements into a structure from the Materials Project or the Crystallography Open Database and relaxing it with the learned potential PET-OMat", "space_group": "P-3", "cell": {"a": 6.909, "c": 7.529}, "sites": [["K", "2d", "1/3", "2/3", 0.4104], ["Pd", "1a", 0, 0, 0], ["As", "2d", "1/3", "2/3", 0.9612], ["Se", "6g", 0.0999, 0.3283, 0.7918]]}}, "notes_on_the_results": {"notes": ["With a gap as narrow as this crystal's, r²SCAN+rVV10 can put the wrong valley lowest, as it does in Ge.", "Through its 6 Se, Pd shares corners with 6 As. Through its 3 Se, As shares corners with 3 Pd. That count leaves out K.", "The formation energy is relative to bcc K, fcc Pd (ferromagnetic in r²SCAN+rVV10, unlike the real metal; the moments lower that metal by about 10 meV per Pd atom), grey As and trigonal Se.", "The PdSe₂ in the mixture lies 9 meV per atom below a measured form, which is in space group Pbca (COD 1539273).", "No moments survive from a start with parallel spins.", "The band gap is indirect, from a point near k = (0.19, −0.11, 0.48) to L. The least direct gap lies at a point near k = (0.32, −0.01, 0.37). Here k is in the reciprocal axes of the conventional cell.", "In r²SCAN+rVV10, a gap as narrow as this crystal's is often half the real one, or less."], "on_the_method": {"known_error": "On compounds with a large volume per atom in our tests, it missed measured formation enthalpies by 0.06 eV per atom and volumes by 1.7% on average. Its competing phases and elements may have used any of our builds. Put on one zero, their energies agreed within 0.13 meV per atom in nine of ten, but about one magnetic run in fifty ended in another state."}}, "run_times": {"relaxation_and_ground_state": ["The learned potential PET-MAD, first guess at the structure, which DFT may not use (11 atoms): 8 s on 4 vCPUs (AMD EPYC).", "r²SCAN+rVV10 single point, 3 runs (11 atoms): from 18 s (150 k-points) to 21 s (144 k-points) on 4 vCPUs (Intel Xeon), summing to 59 s.", "r²SCAN+rVV10 relaxation (11 atoms, 81 k-points, 7 steps): 14 s on 16 vCPUs (Intel Xeon).", "r²SCAN+rVV10 single point with band energies, 2 runs (11 atoms, 96 k-points): 12 s (bands at 52 k-points) and 33 s (bands at 106 k-points) on 16 vCPUs (Intel Xeon).", "Together these used 20 vCPU-minutes."]}}